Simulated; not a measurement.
{"formula": "Sr5Ir2Ga5", "space_group": "C2/m", "property": "plasma frequency and Fermi velocity", "method": {"name": "r²SCAN", "program": "The DFT code and BoltzTraP2 26.3.1", "known_error": "In our tests on 28 metals, its plasma frequencies missed the measured ones by 13% in the median and were mostly too high, most of all in the magnets Fe and FeSn, at 1.7 and 2.6 times the measured."}, "notes": ["BoltzTraP2 interpolated the bands from 9994 irreducible k-points. The sums over the Fermi surface are at 300 K, without spin–orbit coupling. The plasma frequency is Drude's, unscreened. All electrons are taken to have one mean free path λ, which isn't calculated. Correlations that make electrons heavier are left out."], "values": {"plasma_frequency_eV": 2.78, "rms_fermi_velocity_1e5_m_per_s": 3.38, "resistivity_times_mean_free_path_1e-16_ohm_m2": 24.7, "lowest_plasma_frequency_eV": 1.75, "highest_plasma_frequency_eV": 3.82, "resistivity_times_mean_free_path_along_best_axis_1e-16_ohm_m2": 15.5, "resistivity_times_mean_free_path_along_worst_axis_1e-16_ohm_m2": 46.7}, "structure": {"cell": {"a": 16.265, "b": 4.254, "c": 11.965, "beta": 126.73}, "sites": [["Sr", "2a", 0, 0, 0], ["Sr", "4i", 0.3067, 0, 0.4242], ["Sr", "4i", 0.3778, 0, 0.1805], ["Ir", "4i", 0.3923, 0, 0.7414], ["Ga", "2c", 0, 0, 0.5], ["Ga", "4i", 0.0675, 0, 0.316], ["Ga", "4i", 0.2956, 0, 0.838]], "relaxed_in": "r²SCAN", "starting_structure": "a calculated one from the Alexandria database"}, "ground_state": {"method": "r²SCAN", "program": "dft", "energy_above_hull_meV_per_atom": 109, "magnetic_order": "none"}, "notes_on_the_results": {"notes": ["The plasma frequency is 3.82 eV along b, 2.34 along a and 1.75 normal to the ab plane, with a root mean square of 2.78. On their own k-mesh, these sums have 0.71 states per eV and atom at the Fermi level.", "The resistivity times λ is 15.5 × 10⁻¹⁶ Ω m² along b, 28.3 at 3° from a and 46.7 at 3° from the normal to the ab plane, with a harmonic mean of 24.7."]}, "run_times": {"this_property": ["r²SCAN single point with band energies, 18 runs (12 atoms, 135 k-points): from 32 s (bands at 69 k-points) to 2.5 min (bands at 1,666 k-points) on 16 vCPUs (Intel Xeon), summing to 25 min.", "BoltzTraP2, band interpolation and Boltzmann transport, 4 runs (12 atoms): from 3 s (8 bands, 69 irreducible k-points) to 9 s (9 bands, 1,334 irreducible k-points) on 4 vCPUs (AMD EPYC), summing to 19 s.", "BoltzTraP2, band interpolation and Boltzmann transport, 2 runs (12 atoms, 9 bands): 27 s (3,554 irreducible k-points) and 6.0 min (9,994 irreducible k-points) on 32 vCPUs (AMD EPYC).", "Together these used 10 vCPU-hours."]}}